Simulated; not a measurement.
{"fragment": "IrF6", "formula": "IrF6", "covered_by": "CH3CH(CH2)CH3*, 3 in the cell, or 2.9 a nm²", "abbreviations": {"CH3CH(CH2)CH3": "isobutyl, C4H9"}, "face": "IrAl(110)", "about": "Part of a network of reactions for the thermal atomic layer deposition of IrAl on itself. The slab was cut from the crystal at rev-vdW-DF2's lattice (a = 3.006 Å), and is 6.5 Å thick, with its lowest 50% of atoms held and Al and Ir outermost. In rev-vdW-DF2 it had the lowest surface energy, by only 1 to 3%, of 8 endings of 5 low-index faces that aren't polar, each in its smallest cell, at chemical potentials midway between those of the film's equilibria with its two neighbouring solids. In rev-vdW-DF2's tests of this slab with Cl, CO and an adatom, a finer k-mesh than the energies' moved an energy of adsorption by up to 0.04 eV (2.2%), a wider cell (where the site was the same) by 0.02 eV (1.0%), and more held layers by 0.08 eV (4.1%), where the percentages are of those energies' mean size.", "method": "Plane-wave PAW DFT in our DFT code. rev-vdW-DF2 made the structures and vibrations, from starts that learned potentials proposed, and r²SCAN+rVV10, optB88-vdW and RPBE are single points on those structures. optB88-vdW is close kin to rev-vdW-DF2, so their agreement shows little. RPBE has no dispersion, so it binds large fragments too weakly, to the slab and to each other. A star marks what is adsorbed. Energies are electronic, with no zero-point energy unless they say so. PET-MAD ran with D3 dispersion. The slab is Al32Ir32, with its lowest 32 atoms held, in a cell of 1.02 nm² by 25 Å, with a dipole correction. Its k-mesh is 2×2 shifted for structures and 3×3 for energies, which are extrapolated from a Gaussian smearing of 0.2 eV. Each energy had a search for lower electronic states. rev-vdW-DF2's also tested for a magnet, and the other methods have spin only where it found one. In a bond or a structure the slab's atoms are marked (s) and the layer's (l), and z is from the slab's highest atom under the layer alone. Atoms count as bonded within 1.22 times the sum of their covalent radii plus 0.1 Å, and hollows of different stacking aren't told apart. Wavenumbers are with the slab held still, so by the reduced mass the stretch of a bond to one of its atoms is too low, by up to about half where that atom is much the lighter. The layer is held still too, so the stretch of a heavy atom's bond to one of its light atoms can be several times too low. The layer's copies are spectators, and whatever the equation names is added to them. Every structure has that same count, which stay whole on the slab but are arranged anew, and its energy is taken against the layer alone, as its own search arranged it, which needn't be the lowest way. What is added can squeeze the spectators into the rest of a small cell, which can cost more than on a wide face at this coverage. Only a metal atom that is added, bare or in a complex, may bond to spectators, and not if one of its ligands is their like. Any other bond to one counts as another species, and so as another step. Whether such a layer would form, or last at a process's temperature, isn't tested here.", "the_layer_alone_in_rev-vdW-DF2": {"copies_by_their_bonds": {"C to 1 Ir": 3}}, "known_errors": ["Against 9 binding energies of H, O and small molecules on Ru, Rh and Ir, derived from measurements, the mean absolute error was 0.33 eV (29% of the mean size) in rev-vdW-DF2, 0.49 (43%) in r²SCAN+rVV10, 0.33 (29%) in optB88-vdW and 0.29 (25%) in RPBE. In rev-vdW-DF2, all of them were too strong. RPBE's error is mostly that of NH₃ and two alkanes, which it binds too weakly or not at all. In rev-vdW-DF2, 7 differences between them of over 0.2 eV (0.61 on average) were 25% off, and 100% had the right sign. So rev-vdW-DF2 missed our pass mark (0.2 eV and 25%, with differences under 50% off and 85% right in sign). Trends between faces are barely tested. No measured case had a halogen, a precursor or a large ligand, or was on Mo or a compound.", "In all 26 whole reactions that were checked against tabulated enthalpies (of metal halides, carbonyls and RuO₄), all four methods put the way from the gaseous precursor to the film too far uphill, by a mean 1.6 to 1.9 eV a molecule (47% to 57% of the mean size). Their spread doesn't show this error, and how it's shared among the steps is unknown.", "That check is of clean faces. Among spectators only two values were checked, water's binding among O on Ru and CO's barrier to burning among O on Rh (with 0.44 of a layer, against the measured 0.5), and the mean absolute error was 0.18 eV (20% of the mean size) in rev-vdW-DF2, 0.33 (37%) in r²SCAN+rVV10, 0.18 (21%) in optB88-vdW and 0.27 (30%) in RPBE. These are too few for a pass.", "A lower arrangement may exist. A fragment that is no step's reactant has seldom had such a start.", "Of 161 random states and tops on covered faces, a search twice as long from another seed found one lower by over 0.1 eV for 29 (18%), by 1.12 eV at most, and only a higher one for 25. It found one for 1 of the 2 that had none.", "In 14 random cases with no spin in the narrower cells, VASP's r²SCAN+rVV10 gave the saddles' heights over their two ends within 0.008 eV of this program's on average (1.0% of their mean size), and 0.04 eV at worst."], "search": "The learned potential PET-MAD relaxed 56 starts, and then 32 changes to the lowest. The starts brought the free molecule down onto the layer or into a hole in it, or took its poses from the clean face, so a lower form may lie behind a barrier. Some were set aside, as it broke up (4 starts). Another learned potential relaxed the lowest again. DFT relaxed 2 of the proposed structures.", "reaction": "IrF6(g) → IrF6*", "its_energy_eV": {"covered": {"rev-vdW-DF2": -5.29, "r²SCAN+rVV10": -5.79, "optB88-vdW": -5.71, "RPBE": -3.15, "range": "2.64 eV, 53% of their mean size (0.50 eV without RPBE)", "signs": "agree"}}, "entrance": "PET-MAD pressed the molecule through the layer onto the slab and lifted it off in several ways, and DFT relaxed only the highest point of the lowest one or two, with the height of its centre held and springs that keep its bonds from stretching far, which can raise it. A point whose layer then moved by over 0.8 Å is passed over, so the easiest way in may be lower. It lay 6.3 Å from the slab, and at -1.11 eV against the free molecule in rev-vdW-DF2. So no clear barrier over the gas was seen, but the potential may hide one further in. The layer moved by up to 0.5 Å in that relaxation, so a point further in may lie higher.", "in_rev-vdW-DF2": {"bonded": "Ir to 1 Ir; F to 1 Al (×3)", "bonds_to_the_slab_Å": {"Ir1–Ir(s)": [2.85], "F3–Al(s)": [1.79], "F6–Al(s)": [1.77], "F7–Al(s)": [1.8]}, "own_bonds_Å": {"Ir1–F2": 1.9, "Ir1–F3": 2.24, "Ir1–F4": 1.93, "Ir1–F5": 1.9, "Ir1–F6": 2.29, "Ir1–F7": 2.1}, "bader_charge_e": -2.35, "bader_charges_e": {"Ir1": 1.68, "F2": -0.53, "F3": -0.81, "F4": -0.58, "F5": -0.53, "F6": -0.81, "F7": -0.79}, "work_function_eV": {"the_layer_alone": 4.36, "with_it": 5.5}, "to_the_nearest_spectators_Å": ["F5–H(l) 2.20", "F4–H(l) 2.31", "F4–C(l) 3.03"], "structure_Å": "Ir1 0.00 0.00 2.57; F2 -0.39 -1.57 3.58; F3 0.00 2.14 1.90; F4 1.77 0.32 3.26; F5 -0.89 1.08 3.85; F6 1.25 -1.77 1.84; F7 -2.00 -0.20 1.96; Ir(s) 0.46 0.12 -0.24; Al(s) -0.36 2.58 0.21; Al(s) 1.35 -2.34 0.17; Al(s) -2.18 0.11 0.19; H(l) -2.27 2.71 3.34; H(l) 3.43 -1.29 3.19; C(l) 2.67 3.19 2.90"}, "notes": ["So that value says nothing of the layer's effect, and isn't given."], "run_times": ["a search for a fragment's layers with the learned potential PET-MAD (168 atoms): 4,600 s on 16 vCPUs (AMD EPYC).", "anneals by molecular dynamics, and relaxations with a learned potential, and not DFT (103 atoms): 147 s on one shared H100.", "relaxations with a learned potential, and not DFT, 2 runs (103 to 110 atoms): 2 s each on one shared H100.", "rev-vdW-DF2 relaxation of a slab in our DFT code, 7 runs (103 to 110 atoms): 118 to 273 s each on 16 vCPUs (AMD EPYC, Intel Xeon).", "rev-vdW-DF2 single point on a slab in our DFT code, with a search for lower electronic states, 6 runs (103 to 110 atoms): 56 to 507 s each on 16 vCPUs (AMD EPYC, Intel Xeon).", "a search for a fragment's poses with the learned potential PET-MAD (71 atoms): 830 s on 16 vCPUs (AMD EPYC).", "a search for a fragment's poses among spectators with the learned potential PET-MAD (110 atoms): 1,204 s on 16 vCPUs (AMD EPYC).", "r²SCAN+rVV10 single point on a slab in our DFT code, with a search for lower electronic states, 3 runs (103 to 110 atoms): 108 to 372 s each on 16 vCPUs (AMD EPYC, Intel Xeon).", "optB88-vdW single point on a slab in our DFT code, with a search for lower electronic states, 3 runs (103 to 110 atoms): 34 to 151 s each on 16 vCPUs (AMD EPYC, Intel Xeon).", "RPBE single point on a slab in our DFT code, with a search for lower electronic states, 3 runs (103 to 110 atoms): 30 to 47 s each on 16 vCPUs (AMD EPYC, Intel Xeon).", "rev-vdW-DF2 force constants of an adsorbate by finite differences in our DFT code, 2 runs (110 atoms): 225 to 804 s each on 16 vCPUs (AMD EPYC).", "rev-vdW-DF2 relaxation with a molecule's height held in our DFT code, with the learned potential PET-MAD choosing the steps, 2 runs (110 atoms): 181 to 389 s each on 16 vCPUs (AMD EPYC).", "rev-vdW-DF2 single point on a slab in our DFT code, with a search for lower electronic states (110 atoms): 215 s on 32 vCPUs (AMD EPYC).", "r²SCAN+rVV10 single point on a slab in our DFT code, with a search for lower electronic states (110 atoms): 759 s on 32 vCPUs (Intel Xeon).", "optB88-vdW single point on a slab in our DFT code, with a search for lower electronic states (110 atoms): 120 s on 32 vCPUs (AMD EPYC).", "RPBE single point on a slab in our DFT code, with a search for lower electronic states (110 atoms): 104 s on 32 vCPUs (AMD EPYC)."]}